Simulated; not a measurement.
{"formula": "DyAs", "space_group": "Fm-3m", "property": "relaxed structure and ground state", "method": {"name": "vdW-DF3-opt2", "program": "VASP 6.6.1", "in_general": "The crystal is relaxed with density functional theory in VASP, a plane-wave PAW code, using vdW-DF3-opt2, a nonlocal van der Waals functional, with spin. DFT starts from a learned potential's guess (PET-MAD or PET-OMat) where that lies near the starting structure, and from the starting structure too where the guess goes far. A few collinear magnetic orders are tried wherever a moment survives, and the relaxation keeps the starting symmetry unless such an order lowers it. All this is at 0 K, for perfectly ordered crystals, without zero-point energy, spin–orbit coupling or a Hubbard U. VASP gives the energies, forces and stresses, and our own optimiser moves the atoms and the cell, with the stress corrected for the finite cutoff.", "caveats": ["Holding 4f in the core can leave false steps in formation energy against La and Lu, which keep it in the valence. We haven't measured them in vdW-DF3-opt2. A frozen 4f shell overstates the lanthanides' contraction. In our r²SCAN tests against measured cells, insulators' volumes were typically 2% too large with Pr or Nd and 1 to 2% too small with Dy to Tm, against 0.5% too large with Y, La or Lu.", "Our PAW files hold the 4f electrons of Dy in the core, as those of a trivalent ion, so its 4f moments and levels are left out unless a method treats that shell by name."]}, "notes": ["Dy is calculated as trivalent, with its 4f electrons held in the core, so their moment and levels are left out.", "Holding 4f in the core can leave false steps in formation energy against La and Lu, which keep it in the valence. We haven't measured them in vdW-DF3-opt2. A frozen 4f shell overstates the lanthanides' contraction. In our r²SCAN tests against measured cells, insulators' volumes were typically 2% too large with Pr or Nd and 1 to 2% too small with Dy to Tm, against 0.5% too large with Y, La or Lu."], "values": {"volume_Å3_per_atom": 23.96, "density_g_per_cm3": 8.23, "formation_energy_eV_per_atom": -1.598, "band_gap_eV": 0.0, "magnetic_order_without_4f_moments": "none"}, "structure": {"cell": {"a": 5.766}, "sites": [["Dy", "4a", 0, 0, 0], ["As", "4b", 0.5, 0.5, 0.5]], "relaxed_in": "vdW-DF3-opt2", "starting_structure": "a measured one from the Crystallography Open Database", "before_relaxation": {"space_group": "Fm-3m", "cell": {"a": 5.78}, "sites": [["Dy", "4a", 0, 0, 0], ["As", "4b", 0.5, 0.5, 0.5]]}}, "measured": ["Measured at an unlisted temperature: a = 5.780 Å (Wyckoff, Crystal Structures, volume 1, 1963; COD 9008623). The relaxed volume is 0.7% smaller."], "notes_on_the_results": {"notes": ["Relaxed DyAs: space group Fm-3m, 2 atoms in the primitive cell, 23.96 Å³ per atom, 8.23 g/cm³", "Neighbours: Dy has 6 As at 2.88 Å [DyAs₆ octahedron]. As has 6 Dy at 2.88 Å.", "Formation energy: −1.598 eV per atom, from hcp Dy (space group P6_3/mmc) and grey As (space group R-3m).", "Magnetism: no moments. No lower state came from starting with parallel spins. Dy's 4f moment is left out, since its 4f electrons are held in the core.", "Band gap (vdW-DF3-opt2): none, so it is a metal. Its electrons could fill whole bands, but these overlap the next by at least 1.07 eV. The density of states at the Fermi level, averaged over about 0.1 eV, is 0.11 per eV per atom."]}, "run_times": {"this_calculation": ["VASP, vdW-DF3-opt2 single point, 3 runs (2 atoms, light settings): from 11 s (5×5×5 k-mesh, spin-polarised) to 22 s (1,024 k-points, spin-polarised) on 16 vCPUs, summing to 46 s.", "The learned potential PET-OMat, finite-difference Hessian to precondition DFT's relaxation, 2 runs (2 atoms): 9 to 14 s each on 4 vCPUs (Intel Xeon).", "VASP, vdW-DF3-opt2 relaxation, 2 runs (2 atoms, 3 steps): 33 s (1,024 k-points) and 45 s (13×13×13 k-mesh) on 16 vCPUs.", "VASP, vdW-DF3-opt2 single point with band energies (2 atoms, 1,024 k-points, bands at 96 k-points): 18 s on 16 vCPUs (AMD EPYC).", "Together these used 39 vCPU-minutes."]}}